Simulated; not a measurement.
{"formula": "Mg2NiAs2", "space_group": "P6_3/mmc", "property": "band gap", "method": {"name": "HSE06, without phonons or spin–orbit coupling", "program": "dft", "known_error": "In our tests HSE06 closed several narrow gaps, of up to 0.3 eV, and an optical one of 0.75 eV. A zero can also be false where the real crystal has a lower symmetry."}, "structure": {"cell": {"a": 4.083, "c": 11.82}, "sites": [["Mg", "4f", "1/3", "2/3", 0.6074], ["Ni", "2b", 0, 0, 0.25], ["As", "2a", 0, 0, 0], ["As", "2c", "1/3", "2/3", 0.25]], "relaxed_in": "r²SCAN", "starting_structure": "a calculated one from the Alexandria database"}, "values": {"band_gap_eV": 0.0}, "ground_state": {"method": "r²SCAN", "program": "dft", "energy_above_hull_meV_per_atom": 135, "band_gap_eV": 0.0, "magnetic_order": "none"}, "run_times": {"this_property": ["HSE06 single point with band energies (10 atoms, 147 k-points, bands at 7 k-points): 41 s on 16 vCPUs (AMD EPYC)."]}}